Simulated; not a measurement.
{"formula": "Ta6Ru5Rh", "space_group": "C2/m", "property": "relaxed structure and formation energy", "method": {"name": "r²SCAN", "program": "dft", "known_error": "On alloys and other crystals with few anions or none in our tests, it missed measured formation enthalpies by 0.05 eV per atom and volumes by 1.5% on average. Its competing phases and elements may have used any of our builds. Put on one zero, their energies agreed within 0.13 meV per atom in nine of ten, but about one magnetic run in fifty ended in another state."}, "notes": ["A learned potential took the relaxation's first steps, and DFT finished it. No distortion of lower symmetry was looked for, except any that an order of spins or orbitals brings, so the crystal may be unstable against one.", "The values with spin–orbit coupling rest on a further run, with no atom moved. All the others leave it out.", "The hull is built from a list of measured and predicted phases of these elements, in the same method. Most of those were relaxed by a learned potential and then loosely by DFT, which in a few left the potential's cell as it was.", "In our tests the cohesive energies of 22 transition metals missed by 0.4 eV per atom on average, and a compound carries its elements' errors in proportion.", "The states at the Fermi level are averaged over about 0.1 eV.", "A label such as Ta1 counts that element's sites, in the structure's order.", "The formation energy is relative to bcc Ta, hcp Ru and fcc Rh.", "Our list of phases has no other structure of this formula, so none was compared."], "structure": {"cell": {"a": 14.348, "b": 4.31, "c": 6.999, "beta": 119.21}, "sites": [["Ta", "4i", 0.159, 0, 0.912], ["Ta", "4i", 0.1805, 0, 0.4307], ["Ta", "4i", 0.4758, 0, 0.7314], ["Ru", "2a", 0, 0, 0], ["Ru", "4i", 0.3328, 0, 0.8647], ["Ru", "4i", 0.3367, 0, 0.3038], ["Rh", "2c", 0, 0, 0.5]], "relaxed_in": "r²SCAN", "before_relaxation": {"source": "a calculated one from the Alexandria database", "space_group": "C2/m", "cell": {"a": 14.443, "b": 4.329, "c": 7.071, "beta": 119.31}, "sites": [["Ta", "4i", 0.1588, 0, 0.912], ["Ta", "4i", 0.1803, 0, 0.4303], ["Ta", "4i", 0.4757, 0, 0.7313], ["Ru", "2a", 0, 0, 0], ["Ru", "4i", 0.3327, 0, 0.8641], ["Ru", "4i", 0.3367, 0, 0.3044], ["Rh", "2c", 0, 0, 0.5]]}}, "values": {"formation_energy_eV_per_atom": -0.429, "energy_above_hull_meV_per_atom": 16, "cohesive_energy_eV_per_atom": 7.48, "band_gap_eV": 0.0, "states_at_fermi_level_per_eV_per_atom": 0.49, "unenhanced_sommerfeld_coefficient_mJ_per_K2_per_mol_of_atoms": 1.15, "density_g_per_cm3": 14.89, "volume_Å3_per_atom": 15.74, "magnetic_order": "none", "formation_energy_with_spin_orbit_eV_per_atom": -0.436, "band_gap_with_spin_orbit_eV": 0.0, "states_at_fermi_level_with_spin_orbit_per_eV_per_atom": 0.5, "dimensions_of_bonding": 3, "is_polar": false, "nearest_neighbours_Å": {"Ta–Ru": 2.63, "Ta–Rh": 2.66}, "neighbours": {"Ta1": "7 Ru at 2.63 to 2.68 Å, 1 Rh at 2.66 Å and 6 Ta at 3.14 to 3.53 Å", "Ta2": "7 Ru at 2.74 to 2.93 Å, 6 Ta (4 at 2.77 to 2.91 and 2 at 3.49 to 3.53 Å) and 1 Rh at 2.86 Å", "Ta3": "6 Ru at 2.64 to 2.82 Å, 2 Rh at 2.82 Å and 5 Ta (2 at 2.91, 2 at 3.15 and 1 at 3.47 Å)", "Ru1": "8 Ta (2 at 2.64, 4 at 2.77 and 2 at 2.86 Å) and 4 Ru at 3.01 Å [distorted cuboctahedron]", "Ru2": "8 Ta at 2.63 to 2.93 Å and 5 Ru (2 at 3.01, 2 at 3.03 and 1 at 3.05 Å)", "Ru3": "8 Ta at 2.65 to 2.93 Å, 2 Rh at 2.98 Å and 3 Ru (2 at 3.03 and 1 at 3.05 Å)", "Rh": "8 Ta (2 at 2.66, 4 at 2.82 and 2 at 2.86 Å) and 4 Ru at 2.98 Å [cuboctahedron]"}, "lowest_mixture_of_other_formulas": [{"formula": "TaRu", "space_group": "P2/m", "share_of_atoms": 0.833, "formation_energy_eV_per_atom": -0.429, "structure_is_from": "our own calculations"}, {"formula": "TaRh2", "space_group": "I4_1/amd", "share_of_atoms": 0.1, "formation_energy_eV_per_atom": -0.633, "structure_is_from": "our own calculations"}, {"formula": "Ta3Rh", "space_group": "Pm-3n", "share_of_atoms": 0.067, "formation_energy_eV_per_atom": -0.364, "structure_is_by_analogy": true}], "energy_above_that_mixture_meV_per_atom": 16}, "notes_on_the_results": {"notes": ["The relaxed crystal is itself among the listed phases, one from Alexandria.", "No lower state came from starting with parallel spins."]}, "run_times": {"relaxation_and_ground_state": ["The learned potential PET-MAD, first guess at the structure, which DFT may not use (12 atoms): 11 s on 4 vCPUs (AMD EPYC).", "r²SCAN single point, 2 runs (12 atoms): 20 s (200 k-points, light settings) and 21 s (48 k-points, spin-polarised) on 4 vCPUs (AMD EPYC).", "r²SCAN single point, 3 runs (12 atoms): from 7 s (200 k-points, spin-polarised, light settings) to 15 s (480 k-points) on 16 vCPUs (AMD EPYC), summing to 29 s.", "r²SCAN relaxation, 2 runs (12 atoms): 21 s (225 k-points, 8 steps) and 25 s (480 k-points, 5 steps) on 16 vCPUs (AMD EPYC).", "r²SCAN single point with band energies (12 atoms, 240 k-points, bands at 296 k-points): 19 s on 16 vCPUs (AMD EPYC).", "r²SCAN single point with density of states (12 atoms, 135 k-points, 1,080-point k-mesh for the density of states): 10 s on 16 vCPUs (AMD EPYC).", "r²SCAN+SOC single point with density of states (12 atoms, 135 k-points, 1,080-point k-mesh for the density of states): 50 s on 16 vCPUs (AMD EPYC).", "Together these used 45 vCPU-minutes."]}}